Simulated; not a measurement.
{"material": "amorphous SiO₂/largely crystalline HfO₂ with an oxide layer of 75% Mo and 25% In", "family": "dipole layers between amorphous silica and largely crystalline hafnia", "design": {"dopant": "Mo", "codopant": "In", "share": 25}, "added_cations_1e14_per_cm2": {"In": 1.81, "Mo": 5.44}, "method": "Learned potentials made this structure. NEP89 quenched the two films, and PET-MAD relaxed them, and then, with every mass set to 25 u, melted the middle of the stack at 5000 K, held it at 3200 K for 4.5 ps, cooled it to 1400 K in 9 ps and then to 100 K, and relaxed it. r²SCAN at 500 eV (PAW, Γ point, dipole correction) then relaxed it for up to 12 steps, towards 0.12 eV/Å. Atoms tagged 0 stayed where the potentials put them, and those tagged 2 moved as one body. The undoped stacks' and crystalline oxides' values were calculated beforehand in the DFT code, with the same PAW files. A threshold shift is the vacuum step of a blank, which is the same stack with a layer of HfO₂, less this stack's.", "check_against_measurements": "This method missed its check: for six elements, differences between mean shifts were 0.32 V off, where 0.25 was allowed and predicting no change gives 0.44. That supports a large change's direction, and not its size. The other quantities are unchecked. No measured shift was compared for In. No measured shift was compared for Mo.", "limits": "There is no silicon channel, gate metal or fixed charge, and the layer was put at the interface by hand. The potentials have no explicit long-range electrostatics. PET-MAD's energies favour large dipoles more than r²SCAN's do, so it probably exaggerates differences between layers. The slab's free faces can set its gap. The melt's height is fixed by an assumed volume for each oxide, which the added thickness mostly repeats.", "note": "This is one small glass. Its step scatters from glass to glass by 0.6 to 1.2 V, depending on the layer, so only the mean of many is a prediction. A state's shares are as the DFT code divides it among the atoms, and another division would give other shares.", "zero_of_the_shifts": "The blank only adds HfO₂ to HfO₂, which should shift nothing, yet its vacuum step lies 0.26 ± 0.05 V from that of the stack with no layer, for an unknown cause. So the zero of these shifts is unsure by about that much, and those from the blank were mostly more negative than the measured ones.", "threshold_shift_of_all_cells_V": {"mean": -0.289, "standard_error": 0.073, "cells": 125, "mean_from_the_stack_with_no_layer": -0.028}, "r2SCAN": {"vacuum_step_hafnia_less_silica_eV": -2.833, "slab_gap_eV": 0.996, "highest_filled_state_shares": {"O": 0.96, "Si": 0.03, "Hf": 0.0, "Mo": 0.0, "In": 0.01}, "lowest_empty_state_shares": {"O": 0.36, "Si": 0.0, "Hf": 0.05, "Mo": 0.59, "In": 0.0}, "threshold_shift_V": 2.037, "largest_force_left_eV_per_angstrom": 0.414, "dopants": {"In": {"effective_coordination_number": 3.7, "oxygen_bond_angstrom": 2.041, "share_of_its_oxygens_on_Si": 0.75, "share_of_its_oxygens_on_Hf": 0.0}, "Mo": {"effective_coordination_number": 4.04, "oxygen_bond_angstrom": 1.802, "share_of_its_oxygens_on_Si": 0.12, "share_of_its_oxygens_on_Hf": 0.56}}, "Si_O_Si_bridges": 43, "oxygens_on_one_Si": 10, "O_O_bonds": 0}, "structure_from_the_learned_potentials": {"cell_angstrom": [10.5, 10.5, 30.0], "elements": "O Si O O Si O O O Si O O O Si Si O O Si O O Si Si Si O O O O O O O Si Si O O Si O Si Si O Si O O O O O O O Si O O Si O Si O Si O Si O O O Si O O O Si O O Si Si O O O O O O Hf O O Hf O Hf O Hf O O Hf O O O O O O Hf O O Hf Hf O O Hf O Hf O O O O O O Hf Hf Hf O Hf O Hf Hf O Hf O O O O Hf O O O Hf Hf O O Hf O O O Hf O O Hf O O O Hf O O O O Mo O Mo Mo O O O O O O O O O Mo O O Mo O In O In O O O O O Mo O", "tags": "11101001111001111000000001101101110011010000100011111010011010010000101122212222121121212211212111112211211111222112112211221221122212111222122111111111111111111111111111111", "positions_angstrom": [[7.941, 7.319, 12.917], [6.105, 4.435, 15.506], [5.939, 6.138, 8.94], [5.727, 4.44, 7.163], [4.875, 8.954, 11.084], [9.86, 3.636, 5.763], [4.069, 10.345, 7.502], [7.477, 7.661, 10.294], [2.209, 2.928, 12.93], [6.91, 3.842, 9.514], [5.534, 7.934, 12.131], [3.89, 1.062, 5.159], [5.192, 7.603, 5.947], [6.06, 1.218, 10.655], [0.889, 4.811, 9.733], [3.17, 5.893, 9.122], [1.556, 6.155, 9.151], [2.062, 2.992, 5.512], [9.553, 6.292, 5.921], [6.739, 4.906, 8.32], [4.602, 10.347, 5.956], [10.162, 10.208, 6.389], [0.714, 2.523, 7.699], [4.682, 3.587, 5.075], [3.867, 2.398, 7.418], [9.499, 9.18, 10.274], [2.328, 1.451, 12.266], [0.279, 1.008, 5.592], [8.847, 2.23, 8.712], [8.391, 8.526, 9.269], [3.622, 2.554, 5.798], [1.168, 7.492, 9.982], [5.142, 2.109, 11.604], [6.868, 7.048, 11.74], [6.201, 0.14, 6.124], [4.479, 6.776, 8.791], [0.509, 8.756, 10.776], [0.493, 2.089, 10.127], [4.22, 1.172, 8.444], [3.207, 1.091, 9.7], [7.399, 4.626, 5.187], [4.439, 8.884, 5.249], [8.222, 4.952, 7.634], [5.248, 6.187, 5.152], [5.685, 1.405, 9.059], [1.017, 6.368, 7.628], [5.783, 4.693, 5.57], [9.318, 7.638, 8.257], [6.402, 5.531, 11.63], [0.322, 3.64, 10.684], [3.59, 9.746, 11.655], [2.627, 0.407, 11.059], [6.723, 4.043, 14.112], [8.778, 4.847, 6.087], [6.0, 10.112, 10.853], [7.301, 9.563, 6.626], [8.658, 9.953, 5.848], [1.079, 3.735, 12.083], [3.494, 7.983, 21.018], [10.303, 7.266, 7.012], [7.593, 1.722, 10.901], [10.142, 0.188, 7.943], [4.367, 7.405, 7.317], [8.151, 2.932, 9.991], [7.586, 9.566, 8.229], [0.325, 8.695, 6.358], [10.347, 1.604, 8.71], [0.586, 2.57, 6.084], [9.216, 3.84, 10.816], [6.732, 8.081, 6.224], [1.328, 10.115, 10.517], [4.456, 8.089, 9.771], [8.746, 9.406, 22.911], [5.247, 6.683, 23.11], [1.748, 8.157, 24.496], [1.91, 4.996, 19.186], [3.489, 1.761, 24.92], [10.494, 0.32, 23.39], [5.24, 4.153, 22.913], [10.494, 5.569, 23.396], [4.769, 8.255, 16.023], [5.249, 8.156, 24.5], [3.446, 5.225, 21.249], [1.726, 2.336, 19.26], [6.995, 0.319, 23.397], [4.849, 0.379, 16.768], [6.993, 1.758, 24.925], [10.489, 2.664, 21.136], [10.497, 9.452, 24.863], [1.745, 6.682, 23.108], [3.097, 6.829, 17.546], [1.773, 3.785, 20.826], [1.743, 1.433, 23.104], [7.076, 10.342, 21.327], [8.741, 2.905, 24.501], [3.431, 6.453, 19.606], [3.551, 10.48, 21.284], [5.214, 3.096, 15.999], [3.479, 1.254, 19.639], [9.845, 7.726, 18.07], [1.741, 2.904, 24.497], [7.0, 9.452, 24.873], [4.933, 10.206, 19.194], [1.686, 10.354, 19.377], [3.496, 7.013, 24.92], [10.189, 2.672, 16.187], [1.816, 0.395, 15.613], [5.244, 3.672, 20.708], [8.729, 3.689, 17.391], [5.19, 9.126, 20.831], [10.493, 1.758, 24.921], [3.495, 5.569, 23.395], [8.746, 6.683, 23.109], [1.651, 9.023, 20.824], [0.068, 1.248, 19.666], [8.744, 1.436, 23.107], [0.185, 6.042, 19.094], [10.49, 5.249, 20.998], [3.499, 9.455, 24.871], [10.498, 7.01, 24.924], [9.995, 8.084, 20.951], [6.846, 6.311, 19.367], [5.252, 9.403, 22.915], [5.245, 1.432, 23.111], [7.072, 5.403, 21.185], [8.748, 8.156, 24.497], [6.994, 5.568, 23.398], [9.918, 0.129, 14.159], [7.299, 10.011, 16.919], [3.494, 0.319, 23.394], [6.984, 4.201, 24.874], [1.751, 9.404, 22.91], [7.174, 4.786, 16.698], [5.241, 2.907, 24.499], [7.032, 2.826, 20.933], [5.182, 7.699, 19.169], [5.621, 9.116, 17.588], [8.735, 4.155, 22.916], [6.998, 7.009, 24.925], [1.741, 4.154, 22.914], [8.696, 3.811, 20.807], [10.486, 4.201, 24.87], [3.49, 4.204, 24.871], [10.453, 4.905, 17.236], [9.054, 8.293, 15.524], [8.803, 8.847, 17.138], [9.156, 2.616, 19.028], [6.084, 1.479, 16.059], [3.678, 6.811, 15.862], [4.908, 2.468, 19.15], [7.268, 8.018, 20.544], [2.48, 4.861, 15.985], [1.549, 7.438, 19.596], [5.203, 5.193, 19.277], [5.0, 5.63, 15.35], [7.607, 2.094, 16.821], [10.41, 0.013, 21.296], [0.215, 5.349, 14.511], [8.631, 9.25, 20.842], [6.419, 0.954, 14.498], [7.325, 7.764, 17.806], [0.226, 0.913, 15.505], [0.498, 8.412, 12.342], [5.462, 3.932, 12.459], [9.994, 10.447, 16.907], [9.36, 8.58, 13.41], [8.593, 5.16, 19.057], [3.503, 3.811, 13.158], [1.37, 2.748, 14.422], [8.953, 10.058, 19.277], [2.522, 7.282, 14.738], [0.908, 4.282, 15.591], [3.448, 2.637, 21.174]]}, "structure_after_r2SCAN": {"cell_angstrom": [10.5, 10.5, 30.0], "elements": "O Si O O Si O O O Si O O O Si Si O O Si O O Si Si Si O O O O O O O Si Si O O Si O Si Si O Si O O O O O O O Si O O Si O Si O Si O Si O O O Si O O O Si O O Si Si O O O O O O Hf O O Hf O Hf O Hf O O Hf O O O O O O Hf O O Hf Hf O O Hf O Hf O O O O O O Hf Hf Hf O Hf O Hf Hf O Hf O O O O Hf O O O Hf Hf O O Hf O O O Hf O O Hf O O O Hf O O O O Mo O Mo Mo O O O O O O O O O Mo O O Mo O In O In O O O O O Mo O", "tags": "11101001111001111000000001101101110011010000100011111010011010010000101122212222121121212211212111112211211111222112112211221221122212111222122111111111111111111111111111111", "positions_angstrom": [[7.942, 7.174, 12.886], [5.739, 4.23, 15.57], [5.934, 6.127, 8.953], [5.727, 4.44, 7.163], [4.912, 8.937, 11.076], [9.86, 3.636, 5.763], [4.069, 10.345, 7.502], [7.472, 7.611, 10.286], [2.176, 2.781, 12.93], [6.932, 3.853, 9.528], [5.56, 7.915, 12.132], [3.89, 1.062, 5.159], [5.192, 7.603, 5.947], [6.07, 1.201, 10.64], [0.913, 4.748, 9.705], [3.176, 5.881, 9.12], [1.56, 6.106, 9.131], [2.062, 2.992, 5.512], [9.553, 6.292, 5.921], [6.739, 4.906, 8.32], [4.602, 10.347, 5.956], [10.162, 10.208, 6.389], [0.714, 2.523, 7.699], [4.682, 3.587, 5.075], [3.867, 2.398, 7.418], [9.486, 9.118, 10.323], [2.27, 1.32, 12.256], [0.279, 1.008, 5.592], [8.851, 2.234, 8.73], [8.381, 8.506, 9.263], [3.622, 2.554, 5.798], [1.145, 7.406, 9.998], [5.126, 2.07, 11.588], [6.842, 6.973, 11.711], [6.201, 0.14, 6.124], [4.479, 6.776, 8.791], [0.532, 8.701, 10.746], [0.501, 2.042, 10.135], [4.22, 1.172, 8.444], [3.22, 1.085, 9.708], [7.399, 4.626, 5.187], [4.439, 8.884, 5.249], [8.222, 4.952, 7.634], [5.248, 6.187, 5.152], [5.692, 1.39, 9.055], [1.017, 6.368, 7.628], [5.783, 4.693, 5.57], [9.318, 7.638, 8.257], [6.316, 5.467, 11.667], [0.352, 3.597, 10.676], [3.619, 9.712, 11.649], [2.634, 0.333, 11.02], [6.584, 3.921, 14.27], [8.778, 4.847, 6.087], [6.035, 10.094, 10.851], [7.301, 9.563, 6.626], [8.658, 9.953, 5.848], [1.148, 3.685, 12.058], [3.23, 7.515, 20.718], [10.303, 7.266, 7.012], [7.588, 1.732, 10.918], [10.142, 0.188, 7.943], [4.367, 7.405, 7.317], [8.162, 2.936, 10.007], [7.586, 9.566, 8.229], [0.325, 8.695, 6.358], [10.347, 1.604, 8.71], [0.586, 2.57, 6.084], [9.249, 3.805, 10.851], [6.732, 8.081, 6.224], [1.37, 10.03, 10.422], [4.474, 8.082, 9.774], [8.378, 8.879, 22.593], [4.878, 6.156, 22.792], [1.379, 7.631, 24.178], [1.499, 4.626, 18.906], [3.12, 1.235, 24.602], [10.125, -0.206, 23.072], [4.871, 3.627, 22.596], [10.125, 5.043, 23.079], [4.396, 8.024, 15.772], [4.88, 7.63, 24.183], [3.07, 4.756, 20.944], [1.358, 1.916, 18.914], [6.626, -0.208, 23.079], [4.609, 0.104, 16.511], [6.624, 1.232, 24.607], [10.118, 2.142, 20.803], [10.128, 8.926, 24.545], [1.376, 6.156, 22.79], [2.635, 6.687, 17.328], [1.384, 3.327, 20.492], [1.375, 0.907, 22.786], [6.678, 9.847, 21.02], [8.372, 2.379, 24.183], [3.074, 6.029, 19.305], [3.167, 10.0, 20.954], [4.869, 2.861, 15.934], [3.137, 0.852, 19.307], [9.58, 7.44, 17.818], [1.372, 2.378, 24.18], [6.631, 8.926, 24.556], [4.583, 9.778, 18.903], [1.374, 9.944, 19.023], [3.128, 6.486, 24.602], [9.976, 2.487, 16.026], [1.699, 0.225, 15.666], [4.903, 3.258, 20.393], [8.443, 3.416, 17.161], [4.903, 8.645, 20.486], [10.125, 1.231, 24.603], [3.126, 5.043, 23.077], [8.377, 6.157, 22.791], [1.437, 8.682, 20.52], [-0.289, 0.759, 19.286], [8.375, 0.909, 22.79], [-0.202, 5.736, 18.928], [10.161, 4.756, 20.796], [3.13, 8.928, 24.554], [10.129, 6.484, 24.606], [9.46, 7.45, 20.538], [6.444, 5.808, 18.864], [4.883, 8.877, 22.597], [4.876, 0.905, 22.793], [6.607, 4.89, 20.78], [8.379, 7.63, 24.18], [6.625, 5.042, 23.08], [9.861, -0.008, 14.078], [7.046, 9.786, 16.644], [3.125, -0.207, 23.076], [6.616, 3.674, 24.557], [1.382, 8.878, 22.593], [6.705, 4.595, 16.888], [4.872, 2.38, 24.182], [6.681, 2.344, 20.63], [4.883, 7.273, 18.786], [5.372, 8.826, 17.27], [8.367, 3.629, 22.599], [6.63, 6.482, 24.608], [1.373, 3.627, 22.596], [8.331, 3.338, 20.498], [10.118, 3.674, 24.553], [3.121, 3.678, 24.554], [10.087, 4.729, 16.978], [8.981, 8.25, 15.355], [8.557, 8.639, 16.975], [8.833, 2.247, 18.696], [5.777, 1.259, 15.802], [3.278, 6.589, 15.67], [4.589, 2.043, 18.842], [6.891, 7.532, 20.217], [2.205, 4.685, 15.858], [1.204, 7.056, 19.438], [4.748, 4.767, 18.938], [4.682, 5.427, 15.334], [7.36, 1.899, 16.43], [10.106, -0.542, 20.951], [-0.004, 5.11, 14.268], [8.246, 8.733, 20.56], [5.994, 0.827, 14.199], [7.07, 7.497, 17.49], [0.109, 0.736, 15.463], [0.561, 8.409, 12.33], [5.432, 3.847, 12.495], [9.796, 10.362, 16.901], [9.323, 8.503, 13.217], [8.327, 4.797, 18.865], [3.492, 3.599, 13.264], [1.235, 2.545, 14.358], [8.547, 9.636, 19.006], [2.169, 7.004, 14.485], [0.642, 4.09, 15.418], [3.086, 2.181, 20.846]]}, "run_times": ["melt and quench of 2 cells with the learned potential PET-MAD, 64 runs (173 atoms): 3,303 to 6,552 s each on 4 vCPUs (AMD EPYC).", "r²SCAN relaxation, 128 runs (173 atoms): 122 to 1,024 s each on 16 vCPUs (AMD EPYC, Intel Xeon).", "HSE06 single point, 3 runs (173 atoms): 577 to 1,211 s each on 16 vCPUs (AMD EPYC, Intel Xeon)."]}